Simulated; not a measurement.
{"step": "CHCHCHCHCHCO* → CHCHCHCHCH* + CO*", "face": "Rh(100)", "about": "Part of a network of reactions for the thermal atomic layer deposition of Rh on itself. The slab was cut from the crystal at rev-vdW-DF2's lattice (a = 3.811 Å), and is 7.6 Å thick, with its lowest 60% of atoms held. In rev-vdW-DF2 its surface energy is 14% above that of the lowest face that was tried, (111). In rev-vdW-DF2's tests of this slab with Cl, CO and an adatom, a finer k-mesh than the energies' moved an energy of adsorption by up to 0.01 eV (0.6%), a wider cell (where the site was the same) by 0.007 eV (0.4%), and more held layers by 0.02 eV (1.1%), where the percentages are of those energies' mean size.", "method": "Plane-wave PAW DFT in our DFT code. rev-vdW-DF2 made the structures and vibrations, from starts that learned potentials proposed, and r²SCAN+rVV10, optB88-vdW and RPBE are single points on those structures. optB88-vdW is close kin to rev-vdW-DF2, so their agreement shows little, and RPBE has no dispersion, so it binds large fragments too weakly. A star marks what is adsorbed. Each fragment is alone in its cell on a clean face, where a film that grows is crowded and rough. Energies are electronic, with no zero-point energy unless they say so. The slab is Rh80, with its lowest 48 atoms held, in a cell of 1.16 nm² by 25 Å, with a dipole correction. Its k-mesh is 2×2 shifted for structures and 3×3 for energies, which are extrapolated from a Gaussian smearing of 0.2 eV. Each energy had a search for lower electronic states. rev-vdW-DF2's also tested for a magnet, and the other methods have spin only where it found one. Wavenumbers are with the slab held still, so by the reduced mass the stretch of a bond to one of its atoms is too low, by up to about half where that atom is much the lighter. Reactants and products are each at their lowest found, and apart, from runs that aren't among those timed here. Atoms count as bonded within 1.22 times the sum of their covalent radii plus 0.1 Å, and hollows of different stacking aren't told apart.", "search": "The learned potential PET-MAD began 18 scans and 40 guesses with the bonds half made, and refined the lowest, which it also tried at 24 other places. Another learned potential climbed from 32 copies of the lowest tops. DFT tried 3 of the lowest paths, and a lower one may exist. Moves between sites and conformers are taken to be faster than the step. One calculator jumped between all these structures, which is the likely cause of any warning on its trajectory's energy.", "known_errors": ["Against 15 barriers of small molecules on Ru, Rh, Ir and NiAl, derived from measurements (three are those of functionals that match molecular beams, one of them RPBE), the mean absolute error was 0.41 eV (46% of the mean size) in rev-vdW-DF2, 0.50 (55%) in r²SCAN+rVV10, 0.35 (39%) in optB88-vdW and 0.16 (18%) in RPBE. On average rev-vdW-DF2 put the 7 from the gas 0.56 eV (77%) too low, the 5 splittings on the surface 0.29 eV (31%) too low and the 3 recombinations 0.28 eV (22%) too high. In rev-vdW-DF2, 29 differences between them of over 0.2 eV (0.87 on average) were 58% off, and 86% had the right sign. So rev-vdW-DF2 missed our pass mark (0.2 eV and 25%, with differences under 50% off and 85% right in sign). RPBE met it. Trends between faces are barely tested. No measured case had a halogen, a precursor or a large ligand, or was on Mo or a silicide.", "A random 162 steps were searched again on PET-MAD alone, about three times as hard and from another seed. In rev-vdW-DF2 its top was over 0.1 eV lower (about 14% of a typical barrier) in 24, and that much higher in 11. Only 10 of the lower ones were converged saddles that lead to the products, and those were at most 0.5 eV lower.", "As a test of the program alone, VASP made r²SCAN+rVV10 single points on the same structures for 1099 steps of smaller fragments without spin. Its barriers differed from our DFT code's by a mean 0.004 eV (0.6% of their mean size), and by at most 0.03."], "outcome": "The top is a saddle that was converged on DFT's forces, with a negative curvature along its mode. DFT relaxations from its two sides gave the structures before and after it. Those could stop at 0.05 eV/Å, so either may be a shelf and no true minimum.", "top_above_the_reactants_eV": {"rev-vdW-DF2": 0.67, "r²SCAN+rVV10": 0.82, "optB88-vdW": 0.64, "RPBE": 0.42, "range": "0.40 eV, 63% of their mean size (0.18 eV without RPBE)"}, "reaction_energy_eV": {"rev-vdW-DF2": -0.43, "r²SCAN+rVV10": -0.42, "optB88-vdW": -0.44, "RPBE": -0.7, "range": "0.28 eV, 56% of their mean size (0.02 eV without RPBE)", "signs": "agree"}, "rates": {"about": "By transition-state theory, at kT/h over the highest in free energy of the top and the two sides, with no tunnelling, diffusion or count of equivalent paths. Where two fragments meet, a constant is per site, and is to be multiplied by both coverages. The adsorbate's atoms vibrate harmonically on a rigid slab, with imaginary modes and those under 50 cm⁻¹ raised to that, which understates the entropy of what is loosely bound.", "°C": [200, 300, 400], "forward": {"rev-vdW-DF2_zero_point_change_to_the_top_eV": -0.04, "rev-vdW-DF2_prefactor_over_the_top_at_300_°C_per_s": "2.6e+13", "log10_rate_constant_per_s": {"rev-vdW-DF2": [6.6, 7.9, 8.8], "r²SCAN+rVV10": [5.1, 6.6, 7.7], "optB88-vdW": [7.0, 8.2, 9.0], "RPBE": [9.3, 10.1, 10.7], "range": [4.2, 3.5, 3.0], "range_without_RPBE": [1.9, 1.6, 1.3]}}, "backward": {"rev-vdW-DF2_zero_point_change_to_the_top_eV": 0.04, "rev-vdW-DF2_prefactor_over_the_top_at_300_°C_per_s": "2.0e+12", "log10_rate_constant_per_s": {"rev-vdW-DF2": [0.1, 2.2, 3.7], "r²SCAN+rVV10": [-1.3, 1.1, 2.8], "optB88-vdW": [0.4, 2.5, 3.9], "RPBE": [-0.1, 2.1, 3.6], "range": [1.7, 1.4, 1.1], "range_without_RPBE": [1.7, 1.4, 1.1]}}}, "in_rev-vdW-DF2": {"apart": {"CHCHCHCHCHCO*": "C to 2 Rh (×4); H to 1 Rh; C to 1 Rh (×2); O to 2 Rh", "CHCHCHCHCH*": "C to 2 Rh (×5); H to 1 Rh", "CO*": "C to 2 Rh"}, "along_the_path": {"before": {"eV_against_the_top_on_the_structures_mesh": -0.65, "parting_C9–C11_Å": 1.45, "bonded": "C to 2 Rh (×3); C to 1 Rh (×3); O to 2 Rh"}, "top": {"eV_against_the_top_on_the_structures_mesh": 0.0, "parting_C9–C11_Å": 1.84, "bonded": "C to 2 Rh (×3); C to 1 Rh (×3)"}, "after": {"eV_against_the_top_on_the_structures_mesh": -0.72, "parting_C9–C11_Å": 2.83, "bonded": "C to 2 Rh (×3); C to 1 Rh (×3)"}}, "at_the_top": {"bonds_to_the_slab_Å": {"C1–Rh(s)": [2.02, 2.1], "C3–Rh(s)": [2.25], "C5–Rh(s)": [2.1], "C7–Rh(s)": [2.11], "C9–Rh(s)": [2.11, 2.2], "C11–Rh(s)": [2.02, 2.1]}, "own_bonds_Å": {"C1–C3": 1.43, "C3–C5": 1.47, "C5–C7": 1.47, "C7–C9": 1.43, "C9–C11": 1.84, "C11–O12": 1.2}, "bader_charge_e": -0.62, "bader_charges_e": {"C1": -0.24, "C3": -0.08, "C5": -0.07, "C7": -0.05, "C9": -0.21, "C11": 0.8, "O12": -1.07}, "work_function_eV": {"clean": 5.37, "with_it": 5.0}, "d_band_centre_of_the_bonded_atoms_when_clean_eV": -1.7, "largest_move_of_a_slab_atom_Å": 0.15, "wavenumbers_cm-1": "404i 100 153 170 202 256 315 354 359 390 416 481 492 524 545 640 731 758 821 871 907 932 980 1085 1147 1187 1204 1256 1340 1359 1672 2955 2961 2967 2993 3003", "structure_Å": "C1 0.00 0.00 1.64; H2 0.05 0.93 2.23; C3 -0.92 -1.00 2.10; H4 -1.70 -0.68 2.80; C5 -0.72 -2.45 1.99; H6 -1.46 -3.06 2.54; C7 0.68 -2.91 2.07; H8 1.32 -2.31 2.73; C9 1.22 -4.19 1.74; H10 2.09 -4.48 2.35; C11 -0.06 -5.51 1.68; O12 -0.22 -6.04 2.74; Rh(s) -1.43 -0.07 0.11; Rh(s) 1.32 -0.10 0.11; Rh(s) -1.35 -2.76 0.01; Rh(s) 1.40 -2.75 0.09; Rh(s) 1.36 -5.55 0.13; Rh(s) -1.33 -5.46 0.10"}}, "run_times": ["a search for a fragment's poses with the learned potential PET-MAD (92 atoms): 873 s on 16 vCPUs (AMD EPYC).", "a search for a step's saddles with the learned potential PET-MAD (92 atoms): 1,037 s on 16 vCPUs (AMD EPYC).", "rev-vdW-DF2 search for a saddle and its ends in our DFT code, with the learned potential PET-MAD choosing the steps (92 atoms): 1,475 s on 16 vCPUs (Intel Xeon).", "rev-vdW-DF2 relaxation of a slab in our DFT code (80 atoms): 67 s on 16 vCPUs (Intel Xeon).", "rev-vdW-DF2 single point on a slab in our DFT code, with a search for lower electronic states, 3 runs (80 to 92 atoms): 36 to 672 s each on 16 vCPUs (AMD EPYC, Intel Xeon).", "r²SCAN+rVV10 single point on a slab in our DFT code, with a search for lower electronic states, 2 runs (80 to 92 atoms): 157 to 228 s each on 16 vCPUs (AMD EPYC).", "optB88-vdW single point on a slab in our DFT code, with a search for lower electronic states, 2 runs (80 to 92 atoms): 129 to 277 s each on 16 vCPUs (Intel Xeon).", "RPBE single point on a slab in our DFT code, with a search for lower electronic states, 2 runs (80 to 92 atoms): 80 to 153 s each on 16 vCPUs (AMD EPYC, Intel Xeon).", "searches for saddles and their ends with a learned potential, and not DFT (92 atoms): 20 s on one shared H100.", "rev-vdW-DF2 force constants of an adsorbate by finite differences in our DFT code, 2 runs (92 atoms): 759 to 1,154 s each on 16 vCPUs (AMD EPYC)."]}